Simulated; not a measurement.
{"formula": "Zr2Pt2GaBi", "space_group": "I-42d", "property": "effective masses", "method": {"name": "r²SCAN without spin–orbit coupling or phonons, as the bare bands' conductivity masses, averaged over each edge's carriers at 300 K", "program": "The DFT code and BoltzTraP2 26.3.1", "known_error": "In our tests against HSE06 with spin–orbit coupling, r²SCAN's mean masses were 8% off for the electrons of 12 semiconductors and 13% off for the holes of nine, which were mostly too light."}, "notes": ["A carrier's mass is the harmonic mean over directions.", "The distance to the next band is the least at one k-point, among the states within 0.1 eV of the edge.", "Spin–orbit coupling on its heavy atoms can change the masses markedly.", "Spin–orbit coupling splits a degenerate valence top, and can make the holes' density-of-states mass lighter.", "The remaining notes are on the crystal's structure and ground state.", "In an intermetallic compound, boride, carbide or silicide of a transition metal, the gap in r²SCAN can be too wide as well as too narrow.", "With spin–orbit coupling a gap in r²SCAN is usually too narrow, so it needn't be nearer the real one than the gap without."], "values": {"electron_mass_mₑ": 0.92, "electron_masses_by_direction_mₑ": {"in the ab plane": 0.83, "along c": 1.2}, "electron_density_of_states_mass_mₑ": 1.1, "effective_density_of_conduction_states_at_300_K_per_cm3": 2.7e+19, "conduction_bottom_at": "Γ", "distance_to_the_next_conduction_band_eV": 0.0, "hole_mass_mₑ": 1.1, "hole_masses_by_direction_mₑ": {"in the ab plane": 1.1, "along c": 1.2}, "hole_density_of_states_mass_mₑ": 3.4, "effective_density_of_valence_states_at_300_K_per_cm3": 1.6e+20, "valence_top_at": "Γ", "distance_to_the_next_valence_band_eV": 0.0}, "structure": {"cell": {"a": 6.359, "c": 12.672}, "sites": [["Zr", "8c", 0, 0, 0.2442], ["Pt", "8d", 0.2343, 0.25, 0.125], ["Ga", "4a", 0, 0, 0], ["Bi", "4b", 0, 0, 0.5]], "relaxed_in": "r²SCAN", "starting_structure": "a calculated one from the Open Quantum Materials Database"}, "ground_state": {"method": "r²SCAN", "program": "dft", "energy_above_hull_meV_per_atom": 0, "magnetic_order": "none"}, "notes_on_the_results": {"notes": ["Three bands meet at the valence top."]}, "run_times": {"this_property": ["r²SCAN single point with band energies, 2 runs (12 atoms, 32 k-points): 12 s (bands at 1 k-point) and 21 s (bands at 27 k-points) on 4 vCPUs (AMD EPYC).", "r²SCAN single point with band energies, 5 runs (12 atoms, 32 k-points): from 23 s (bands at 152 k-points) to 41 s (bands at 320 k-points) on 16 vCPUs (AMD EPYC), summing to 2.8 min.", "BoltzTraP2, band interpolation and Boltzmann transport (12 atoms, 9 bands, 649 irreducible k-points): 15 s on 4 vCPUs (Intel Xeon).", "Together these used 48 vCPU-minutes."]}}